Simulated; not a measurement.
{"formula": "LiSr2Ge3", "space_group": "Fmmm", "property": "Seebeck coefficient against doping and temperature", "of": {"carriers": "electrons"}, "method": {"name": "Boltzmann equation at a constant relaxation time, on HSE06's bands with spin–orbit coupling, as our own script fitted them to its levels and r²SCAN's", "program": "The DFT code and BoltzTraP2 26.3.1", "known_error": "In our tests on five undoped semimetals at 300 K, it had the wrong sign in two, and missed the measured coefficients by 8 to 79 μV/K, while it gave another, Fe₂VAl, a false gap of about 1 eV. In later tests with the DFT code on ScAs and WSi₂, whose bands overlap by over 1 eV, it had the right signs, and missed their small coefficients by up to 7 μV/K. Our only test on a doped crystal whose bands overlap by over 0.1 eV in r²SCAN was Cu₃SbSe₄, which is really a semiconductor, and there it missed measured coefficients by up to 370 μV/K."}, "notes": ["BoltzTraP2 interpolated the bands from 708 k-points that symmetry leaves distinct, and misses further points near the edges by about 2 meV.", "Each mass is that of one parabolic band with as many electrons and the same conductivity or Seebeck coefficient. Those are of the electrons alone, and count the undoped crystal's own among them.", "The values without an axis are for grains of all orientations side by side.", "While one sign of carrier conducts, the coefficient depends on how the relaxation time changes with energy, and not on its length. The second set of values has scattering in proportion to the density of states, which in doped crystals missed measurements by more, nearly always falling short, and sometimes had the wrong sign. Among undoped semimetals it had the measured sign in CoSi, NbP, NbAs, TaAs and ScAs, but on r²SCAN's bands not in Fe₂VAl.", "Doping only moves the Fermi level in the static crystal's bands, which is crude at 10²¹ per cm³. Phonon drag and polarons are left out, and whether the crystal can be so doped or so heated isn't calculated."], "caution": "Some of these results are doubtful; see the notes after them.", "values": {"net_doping_per_cm3": [1e+18, 1e+19, 1e+20, 1e+21], "seebeck_coefficient_microvolt_per_K": {"300 K": [-4, -4, -5, -20], "600 K": [-13, -13, -15, -34], "900 K": [-22, -22, -25, -44]}, "seebeck_coefficient_with_scattering_by_density_of_states_microvolt_per_K": {"300 K": [2, 2, 1, -4], "600 K": [14, 14, 12, -4], "900 K": [24, 24, 21, 1]}, "seebeck_coefficient_by_axis_microvolt_per_K": {"a": {"300 K": [5, 4, 3, -24], "600 K": [-3, -3, -6, -36], "900 K": [-14, -14, -17, -44]}, "b": {"300 K": [12, 12, 11, 10], "600 K": [25, 25, 24, 12], "900 K": [35, 35, 34, 11]}, "c": {"300 K": [-34, -34, -31, -29], "600 K": [-72, -72, -68, -51], "900 K": [-102, -102, -98, -71]}}, "conductivity_over_relaxation_time_1e18_per_ohm_m_s": {"300 K": [47, 47, 47, 59], "600 K": [48, 48, 49, 61], "900 K": [50, 50, 51, 63]}, "conductivity_over_relaxation_time_by_axis_1e18_per_ohm_m_s": {"a": {"300 K": [68, 68, 68, 84], "600 K": [71, 71, 72, 87], "900 K": [75, 76, 76, 91]}, "b": {"300 K": [36, 35, 35, 29], "600 K": [37, 37, 36, 30], "900 K": [39, 39, 38, 32]}, "c": {"300 K": [36, 37, 39, 65], "600 K": [36, 36, 39, 66], "900 K": [36, 36, 39, 65]}}, "undoped_seebeck_coefficient_microvolt_per_K": {"300 K": -4, "600 K": -13, "900 K": -22}, "undoped_seebeck_coefficient_with_scattering_by_density_of_states_microvolt_per_K": {"300 K": 2, "600 K": 14, "900 K": 24}, "undoped_seebeck_coefficient_by_axis_microvolt_per_K": {"a": {"300 K": 5, "600 K": -3, "900 K": -14}, "b": {"300 K": 12, "600 K": 25, "900 K": 35}, "c": {"300 K": -34, "600 K": -72, "900 K": -102}}, "undoped_conductivity_over_relaxation_time_1e18_per_ohm_m_s": {"300 K": 47, "600 K": 48, "900 K": 50}, "undoped_conductivity_over_relaxation_time_by_axis_1e18_per_ohm_m_s": {"a": {"300 K": 68, "600 K": 71, "900 K": 75}, "b": {"300 K": 36, "600 K": 37, "900 K": 39}, "c": {"300 K": 36, "600 K": 36, "900 K": 36}}, "undoped_carriers_of_each_sign_per_cm3": {"300 K": 4.8e+20, "600 K": 5.1e+20, "900 K": 5.6e+20}, "fermi_level_above_the_conduction_band_bottom_eV": {"300 K": [0.21, 0.21, 0.22, 0.36], "600 K": [0.2, 0.2, 0.22, 0.35], "900 K": [0.19, 0.19, 0.21, 0.34]}, "conductivity_mass_in_electron_masses": {"300 K": [0.63, 0.63, 0.64, 0.72], "600 K": [0.65, 0.65, 0.66, 0.73], "900 K": [0.68, 0.68, 0.69, 0.75]}, "seebeck_mass_in_electron_masses": {"300 K": [0.83, 0.83, 0.84, 1.4], "600 K": [0.98, 0.98, 1.0, 1.3], "900 K": [1.1, 1.1, 1.1, 1.2]}, "highest_power_factor_over_relaxation_time_1e10_W_per_m_K2_s": {"300 K": 2.4, "600 K": 7.0, "900 K": 12}, "doping_at_that_power_factor_per_cm3": {"300 K": 1e+21, "600 K": 1e+21, "900 K": 1e+21}, "seebeck_coefficient_at_that_power_factor_microvolt_per_K": {"300 K": -20, "600 K": -34, "900 K": -44}, "overlap_of_these_bands_eV": 0.61}, "structure": {"cell": {"a": 8.697, "b": 9.205, "c": 14.97}, "sites": [["Li", "8i", 0, 0, 0.1659], ["Sr", "8f", 0.25, 0.25, 0.25], ["Sr", "8h", 0, 0.2588, 0], ["Ge", "8i", 0, 0, 0.3341], ["Ge", "16n", 0.2497, 0, 0.0827]], "relaxed_in": "r²SCAN", "starting_structure": "a calculated one from the Materials Project"}, "ground_state": {"method": "r²SCAN", "program": "dft", "energy_above_hull_meV_per_atom": 0, "magnetic_order": "none"}, "notes_on_the_results": {"notes": ["The bands are r²SCAN's, corrected by a fit to HSE06's own levels at 37 k-points. Near the edges the fit misses a point that is left out of it by about 6 meV, on average.", "The bands have an overlap of 0.61 eV, against an overlap of 0.46 eV in r²SCAN with spin–orbit coupling. A narrow gap or an overlap can change much with the method, and these results with it. HSE06 was made self-consistent on a thin k-mesh, which can widen a narrow gap by about 0.05 eV.", "Within 0.3 eV of their bottom, the conduction bands have minima at a point near k = (0, 0.37, 0) (2 valleys) and at a point near k = (0, 0, 0.23) (2 valleys, 0.26 eV higher). Here k is in the reciprocal axes of the conventional cell. Valleys with a barrier of under 15 meV between them count as one.", "If the real crystal has a gap, even HSE06 may leave it too narrow or closed, since the structure was relaxed without one, which can move the bonds that set it.", "The undoped crystal's own electrons and holes change the coefficient by 10 μV/K or more up to 10²¹ per cm³ at 300 K, up to 10²¹ at 600 K and up to 10²¹ at 900 K, and the second set's often at heavier doping and lower temperature too. Those values hang on the overlap, and on giving electrons and holes the same relaxation time.", "The undoped values hang on the overlap, and the coefficient above all on the assumption that electrons and holes have the same relaxation time. At 300, 600 and 900 K the two sets disagree even in its sign, so the bands alone don't settle it.", "The highest power factor is sought among the dopings of 10¹⁷ to 10²¹ per cm³ that give the coefficient the carriers' own sign, and leave the Fermi level within 0.5 eV of the overlap. At 300, 600 and 900 K it is still rising at one of those limits. At 300, 600 and 900 K its coefficient is under 100 μV/K in size, so the carriers' own conduction of heat would leave a poor thermoelectric."]}, "run_times": {"this_property": ["r²SCAN+SOC single point with band energies, 13 runs (12 atoms, 192 k-points): from 17 s (bands at 7 k-points) to 3.1 min (bands at 86 k-points) on 16 vCPUs, summing to 11 min.", "Gaussian-process model of a hybrid's correction to the bands, 3 runs: 1 to 2 s each on 4 vCPUs (AMD EPYC), summing to 5 s.", "HSE06+SOC single point with band energies, 2 runs (12 atoms, 16 k-points, light settings): 87 s (bands at 12 k-points) and 2.1 min (bands at 18 k-points) on 16 vCPUs (AMD EPYC).", "BoltzTraP2, band interpolation and Boltzmann transport (12 atoms, 8 bands, 708 irreducible k-points): 13 s on 4 vCPUs (AMD EPYC).", "BoltzTraP2, band interpolation and search for valleys (12 atoms, 8 bands, 708 irreducible k-points): 11 s on 4 vCPUs (AMD EPYC).", "Together these used 3.8 vCPU-hours."]}}